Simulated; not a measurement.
{"formula": "SrMg2Bi2", "space_group": "P-3m1", "property": "barrier to an ion's migration", "of": {"ion": "Mg", "charge": 2, "mechanism": "vacancy", "path": "the easiest"}, "method": {"name": "HSE06 in a supercell, on paths from nudged elastic bands in the learned potential PET-MAD", "program": "The DFT code, with UPET 0.3.1 and ASE 3.30 for the paths", "known_error": "In our tests on 21 barriers of charged defects in insulators, nearly all of them vacancies, HSE06 missed the measured one by 0.16 eV on average and was too low in 17, where r²SCAN missed by 0.13 eV."}, "notes": ["The barrier is the least energy, above the lowest form of one isolated vacancy, at which the hops that were found join into an endless path. The energy to make the vacancy, its binding to other defects, and zero-point motion are left out.", "The potential's own figures and the size corrections come from structures that the learned potential PET-MAD relaxed and DFT didn't. The potential was trained on r²SCAN, and has no notion of charge.", "Each energy has its own size correction, for the strain between the defect and its periodic copies, which the potential finds in a cell of 315 atoms. By a sum over point charges, the charge's interaction with its copies makes the barrier too high by about 0.6 eV divided by the static permittivity, which wasn't calculated.", "HSE06 samples the supercell's whole zone with one special k-point.", "The search follows a limited number of forms and hops, and can miss a lower path.", "Fixed settings of the search for hops, unless a run says otherwise: BFGS relaxes the defect's forms to 0.015 eV/Å or for 150 steps, whichever comes first. Each hop is first relaxed halfway along, in up to 5 of the roomiest ways past the atoms in between. Only hops that may bear on a barrier, and a few more, get a band, by one of those ways. Another way gets one only if its middle lies below that band's top, so a lower way can be missed. A band starts with 5 to 9 images between its ends, and has springs of 1 eV/Å² and the improved tangent. FIRE moves it to 0.3 eV/Å or for 25 steps, and then, with its top image climbing and looser limits for the others, to 0.04 eV/Å or for 80 steps. A band that passes a resting place is split there. A top image that hasn't settled is then moved on its own, by BFGS. A hop is given up if its ends relax to other places, if over 0.12 eV/Å is left on its top image, or if an atom jumps over 2.2 Å between images. In a larger cell BFGS relaxes each form and saddle to 0.01 eV/Å or for 110 steps, with a saddle kept from moving along its unstable mode, or along its band if none is found. It counts as lost there if its fastest atom's distance to one of its 4 nearest neighbours changes by over 0.3 Å. Any band still running 120 minutes into the search is stopped, and so is any relaxation at 180 minutes.", "Fixed settings of the denser bands in PET-MAD: up to 12 hops that still have no saddle, and may decide the easiest path or the barrier that was asked for, get such bands from two starts, and keep the lower. Those have 7 to 35 images between their ends, whatever number the run has set, and springs of 5 eV/Å². FIRE moves them whole for up to 250 steps, and only then do their top images climb, by BFGS. They are given up 220 minutes into the search, and in this potential the search's other two limits on time are 180 minutes longer than usual.", "Fixed settings of DFT's correction of a hop: it takes up to 10 quasi-Newton steps, which start from the potential's force constants and move no atom over 0.2 Å. They end once the next is predicted to change the energy by under 0.02 eV, or 0.06 after the last that is allowed, and that change is added. A saddle whose first forces reach 0.15 eV/Å (rms) is also tested by a step off it, if any step is left. HSE06 takes its own such steps after the semilocal functional's, from that one's geometry and force constants wherever it has settled the cell.", "The values leave out spin–orbit coupling.", "The remaining notes are on the crystal's structure and ground state.", "The ground state's two gaps alone don't show whether spin–orbit coupling has inverted the bands.", "Without spin–orbit coupling, the gap in r²SCAN+rVV10 of a compound of Pb, Bi or Po can be far wider than the real one, as it is in PbTe and Bi₂Te₃.", "With spin–orbit coupling a gap in r²SCAN+rVV10 is usually too narrow, unless the bands are inverted, so it needn't be nearer the real one than the gap without."], "caution": "Some of these results are doubtful; see the notes after them.", "values": {"barrier_eV": 0.57, "path_crosses_the_crystal": "in the ab plane", "hops_calculated_in_DFT": [{"between": "two Mg sites", "length_Å": 3.41, "saddle_above_the_lowest_form_eV": 0.57}], "neighbours_of_the_moving_ion": {"at_the_limiting_saddle": "2 Bi at 2.72 Å and 4 Mg at 3.72 Å", "nearest_other_atom_there": "Bi at 3.96 Å", "nearest_Bi_there_had_they_not_moved": "2.40 Å", "nearest_Bi_when_it_is_on_its_lattice_site": "4 at 2.94 Å"}, "size_correction_in_the_barrier_eV": -0.03, "by_the_learned_potential_alone": {"barrier_eV": 0.56, "energies_along_the_limiting_hop_without_size_correction_eV": [0.0, 0.13, 0.43, 0.59, 0.46, 0.15, 0.0], "limiting_hop_bows_by_Å": 0.0}}, "structure": {"cell": {"a": 4.798, "c": 7.936}, "sites": [["Sr", "1a", 0, 0, 0], ["Mg", "2d", "1/3", "2/3", 0.3742], ["Bi", "2d", "1/3", "2/3", 0.7467]], "relaxed_in": "r²SCAN+rVV10", "starting_structure": "a calculated one from the Materials Project"}, "ground_state": {"method": "r²SCAN+rVV10", "program": "dft", "energy_above_hull_meV_per_atom": 0, "magnetic_order": "none"}, "notes_on_the_results": {"notes": ["The supercell has 45 atoms and repeats every 11.5 Å, with the crystal's lattice held. The vacancy is made by removing Mg²⁺, against a uniform background charge, so no polaron goes with it. The lattice is r²SCAN+rVV10's, and HSE06's own could give another barrier. Nothing is added to HSE06 for the dispersion forces that the ground state's method has. The potential has no notion of charge, so its own energies may be those of another charge.", "For the vacancy, DFT's energy is that of a structure which the potential relaxed and DFT didn't, since DFT's forces on it were already small.", "For comparison, r²SCAN+rVV10 by the DFT code puts the limiting saddle 0.61 eV above the same form of the vacancy, with the same correction for the cell's size, where HSE06 has 0.57. r²SCAN+rVV10's forces were already small for the vacancy, which it left as the potential had relaxed it.", "On the vacancy as the potential had relaxed it, HSE06 found forces of 0.05 eV/Å (rms), for which the change from relaxing, under 0.02 eV, was only estimated. On the saddle as r²SCAN+rVV10 had relaxed it, HSE06 found forces of 0.02 eV/Å (rms), for which the change from relaxing, under 0.02 eV, was only estimated.", "Of 2 candidate hops, the potential has a finished band for 1. Those with no finished band include one of 4.80 Å along a, whose roughly relaxed middle lies at 1.09 eV.", "To the potential this lattice is squeezed, with a mean pressure of 0.8 GPa, which can shift its own values.", "In the supercell the potential has 0.59 eV for the saddle that limits its own easiest path, and on the same structures, with no atom moved, a second potential, PET-OMat, has 0.55 eV."]}, "run_times": {"this_property": ["HSE06 single point, 3 runs: from 11 s (5 atoms, 36 k-points) to 95 s (44 atoms, 1 k-point, charged cell) on 16 vCPUs (Intel Xeon), summing to 3.2 min.", "r²SCAN+rVV10 single point, 4 runs: from 7 s (5 atoms, 36 k-points) to 50 s (44 atoms, 1 k-point, charged cell) on 4 vCPUs (Intel Xeon), summing to 2.1 min.", "The learned potential PET-MAD, relaxations and nudged elastic bands for a vacancy's hops, then single points of the smaller cell in PET-OMat (44 atoms, at least 1 path, minima and saddles relaxed again with 314 atoms): 52 s on 16 vCPUs (Intel Xeon).", "The learned potential PET-MAD, finite-difference Hessian to precondition DFT's steps, 2 runs (44 atoms): 22 to 23 s each on 4 vCPUs (AMD EPYC).", "Together these used 76 vCPU-minutes."]}}